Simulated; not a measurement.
{"formula": "FeGeO", "space_group": "Amm2", "property": "magnetocrystalline anisotropy and orbital moments", "method": {"name": "r²SCAN with spin–orbit coupling, by second variation with a local stand-in for r²SCAN's exchange–correlation kernel in the spins' response", "program": "dft", "known_error": "On 20 ferromagnetic metals in our tests, given their measured structures and orders, it had the measured easy direction for 15 and the anisotropy constant within a factor of two for 10, but another order can reverse its sign."}, "notes": ["The finest k-mesh has 2,080 points, with 95 empty bands and a smearing of 0.1 eV.", "The remaining notes are on the crystal's structure and ground state.", "Without a U, r²SCAN can turn an insulating oxide or halide with moments into a metal.", "r²SCAN can give a metal moments that are too large, or that the real one lacks, and can choose the wrong order."], "caution": "The crystal's structure or ground state is in some doubt; see the notes after the results.", "values": {"anisotropy_constant_MJ_per_m3": null}, "structure": {"cell": {"a": 10.194, "b": 2.859, "c": 5.404}, "sites": [["Fe", "4c", 0.1963, 0, 0], ["Ge", "2a", 0, 0, 0.3315], ["Ge", "2b", 0.5, 0, 0.7006], ["O", "4c", 0.2894, 0, 0.6921]], "relaxed_in": "r²SCAN", "starting_structure": "a calculated one from the Alexandria database"}, "ground_state": {"method": "r²SCAN", "program": "dft", "energy_above_hull_meV_per_atom": 300, "magnetic_order": "antiferromagnetic"}, "notes_on_the_results": {"notes": ["None of the figures below is given as a value, since it is an oxide or a halide that comes out as a metal, which is often false and then spoils the anisotropy.", "Spin–orbit coupling is added to the collinear state by second variation. In r²SCAN the spin moments within atomic spheres are Fe ±3.15, O ±0.04 μB.", "The easiest direction comes out as [0 −0.02 1]. Spins along [0 1 0.01] cost 0.142 meV per magnetic atom more, and along a, the hardest, 0.305. The barrier between the first two is K = 0.58 MJ/m³, to within about 0.02 from the k-points and their smearing.", "Orbital moments within atomic spheres, in second variation, with the spins along [0 −0.02 1] and then along [0 1 0.01], and positive where parallel to the atom's spin: Fe 0.043 and 0.036 μB.", "In the calculated order, spins are parallel out to 2.86 Å, and opposed in all of the Fe–Fe pairs at 3.06 Å and in all at 4.00 Å. The real crystal's pattern can be another.", "The remaining notes are on the crystal's structure and ground state.", "Against the structure on which the magnetic orders were first compared, the lowest one's relaxation strains the crystal by up to 3.9% and shifts atoms by up to 0.09 Å."]}, "run_times": {"this_property": ["r²SCAN single point with force-theorem magnetic anisotropy, 2 runs (12 atoms, 260 k-points, spin-polarised): 80 s and 6.0 min (2,080-point k-mesh for the non-self-consistent bands) on 16 vCPUs (AMD EPYC).", "pymatgen, Ewald sums of magnetic dipoles: 1 s on 4 vCPUs (AMD EPYC).", "Together these used 2.0 vCPU-hours."]}}